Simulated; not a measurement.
{"formula": "HfCrAl", "space_group": "Amm2", "property": "Bader charges", "method": {"name": "r²SCAN, with Bader's analysis of the density", "program": "our DFT code", "known_error": "In our tests on over 100 crystals, our DFT code's and VASP's mean charges of an element differed by 0.01 e in the median, and by about 0.3 e at most, in perchlorates, where our DFT code's match a calculation with all the electrons."}, "notes": ["Sites are numbered by element in the order of the structure's list, and are given only where an element's atoms differ by 0.05 e or more.", "A Bader charge is not an oxidation state: in a salt it's usually smaller, and in an alloy it also counts how the atoms share the space.", "Our own script averages the atoms' charges, and gives any maximum of the density on a bond between two like atoms of a non-metal or metalloid to those atoms.", "Electrons between the atoms, as in an electride, count as an atom's unless the density has a maximum there.", "The values leave out spin–orbit coupling.", "The remaining notes are on the crystal's structure and ground state.", "r²SCAN puts the magnetic metals Cr, Fe and Co too low in energy beside many of their compounds, so one that has been made can seem unstable, most of all where that element is among its competing phases.", "r²SCAN can give a metal moments that are too large, or that the real one lacks, and can choose the wrong order.", "r²SCAN's large moments on Cr made several metals' volumes over 5% too large in our tests."], "values": {"mean_charges_e": {"Hf": 1.03, "Cr": -0.61, "Al": -0.42}, "charges_of_unlike_sites_e": {"Cr1": -0.57, "Cr2": -0.74, "Cr3": -0.57, "Al1": -0.34, "Al2": -0.51}, "mean_basin_volumes_Å3": {"Hf": 16.9, "Cr": 16.9, "Al": 17.0}}, "structure": {"cell": {"a": 8.48, "b": 5.352, "c": 8.959}, "sites": [["Hf", "4c", 0.1791, 0, 0], ["Hf", "4c", 0.3085, 0, 0.3332], ["Cr", "2a", 0, 0, 0.4982], ["Cr", "2b", 0.5, 0, 0.8348], ["Cr", "4d", 0, 0.2405, 0.2619], ["Al", "4c", 0.2443, 0, 0.6709], ["Al", "4e", 0.5, 0.243, 0.0794]], "relaxed_in": "r²SCAN", "starting_structure": "a calculated one from the Materials Project"}, "ground_state": {"method": "r²SCAN", "program": "our DFT code", "energy_above_hull_meV_per_atom": 65, "magnetic_order": "ferrimagnetic"}, "run_times": {"this_property": ["Our DFT code, r²SCAN single point with Bader charges (12 atoms, 480 k-points, spin-polarised): 89 s on 16 vCPUs (AMD EPYC)."]}}